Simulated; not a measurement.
{"material": "Cu on InAs(001)", "family": "semiconductors under one contact", "design": {"semiconductor": "InAs", "face": "(001)", "contact": "Cu"}, "name": "Cu on InAs(001)", "semiconductor": "InAs", "semiconductor_face": "(001)", "contact": "Cu", "contact_structure": "fcc", "contact_space_group": "Fm-3m", "spin": "none, so any magnetic order is left out", "terminating_element": null, "segregated_element": null, "method": "Periodic cells of alternating semiconductor and contact, each with two interfaces and its own orientation of the contact, which takes the strain. The learned potential PET-MAD chose each cell's endings and arrangement. Our DFT code then relaxed all but the semiconductor's middle in r²SCAN (PAW, 480 eV). A barrier joins r²SCAN's Fermi level to the bulk's HSE06 band edges through the electrostatic potential in that middle, with spin–orbit coupling in the valence edge. It and the interface energy are means of the cell's two interfaces. The interface energy is against the bulk semiconductor and the strained contact, whose strain energy is the learned potential's, at the chemical potentials given, which are in the middle of any range that is left free, and against the pure element for any added atoms. That with no reservoir has each cell at the potentials that favour it least, of those that the two crystals allow. A relaxation has settled once its forces are under 0.12 eV/Å and the next step promises under 0.03 eV, or once they are under 0.35 eV/Å and two steps have gained under 0.03 eV.", "check_against_measurements": {"summary": "The calculated electron barriers were compared with 84 published values, for cleanly laid metals and a few silicides on 16 semiconductors, and their difference between two semiconductors under one contact was 0.42 eV off (root mean square), or 0.38 eV without two partly finished cases. Diamond, SiC, GaN and ZnO were then set aside, as their barriers had been 0.6 to 1.2 eV off in separate checks of changing the contact, and on the other eleven it was 0.30 eV off, against 0.58 eV for predicting none, with barriers that were 0.16 eV too low on average, and nearly 0.4 eV on ZnS, ZnTe and CdTe. The difference between two contacts on one III–V crystal was worse than predicting none, and so was that between two nitrides or other such compounds on Si or Ge. On Ge, counting a later comparison, six of the seven contacts that were calculated under 0.35 eV measure 0.49 to 0.60. The ordered alloys, InAs, GaSb, AlSb, AlP, BP, BAs, BeTe, CdSe, the polar faces of CdS, compound contacts on any of these but Si and Ge, hole barriers, interface energies and the effect of changing the face are unchecked.", "properties": {"electron barrier": {"bar": "missed, with an error in a change of 0.42 eV, against a bar of 0.40 and 1.50 for predicting no change, once two partly finished cases are counted", "least_change_taken_as_resolved": "0.45 eV"}}, "failed": {"a barrier's change between two contacts on one III–V crystal": "an error in a change of 0.22 eV, against a bar of 0.40 and 0.17 for predicting no change", "a barrier's change between two nitrides or other such compounds on Si or Ge": "an error in a change of 0.36 eV, against a bar of 0.40 and 0.26 for predicting no change"}}, "notes": ["arsenic's chemical potential is against its layers as r²SCAN relaxed them, which lie much further apart than in grey arsenic", "every interface is clean and at 0 K; the search lets the outer 3 to 4 Å of each crystal mix, which for a reactive metal can take up most or all of the contact, as that may be only 11 Å thick", "the search is short and can miss the lowest arrangement, and the barriers have no image lowering or band bending", "the k-mesh is shifted to leave out the zone's centre, so states at a band's very edge aren't sampled; a negative barrier means that the Fermi level lies in the band, and its size is rough", "VASP supplied the band edges' small steps from the k-mesh to the true extrema, and the spin–orbit shift"], "caution": "Some of these results are doubtful; see the notes after them.", "electron_barrier_eV": -0.33, "hole_barrier_eV": 0.58, "hse06_band_gap_eV": 0.25, "interface_energy_J_per_m2": 1.03, "interface_energy_with_no_reservoir_J_per_m2": 1.16, "values_are": "means over the cells", "cells_without_a_result": 0, "barrier_standard_error_eV": 0.07, "barrier_standard_error_is": "from the 0.14 eV by which such a contact's cells usually scatter", "chemical_potentials_against_the_elements_eV": {"In": -0.39, "As": -0.39, "Cu": 0.0}, "cells": [{"contact_face": "(311)", "contact_strains_percent": [3.0, -2.4], "area_angstrom2": 74.6, "formula": "As37Cu85In32", "electron_barrier_eV": -0.27, "hole_barrier_eV": 0.52, "interface_energy_J_per_m2": 0.97, "rough_electron_barriers_at_the_semiconductors_upper_and_lower_faces_from_the_field_in_its_middle_eV": [-0.34, -0.2], "k_mesh": [4, 4, 1], "largest_force_eV_per_angstrom": 0.023, "relaxation_settled": true, "thickest_mixed_layer_angstrom": 0.3, "contact_atoms": 85, "contact_atoms_over_3.6_angstrom_from_the_semiconductors": 50, "structure_from_the_learned_potential": {"lattice_angstrom": [[-8.638, 0.0, 0.0], [-4.319, -8.638, 0.0], [-4.267, -1.055, 38.803]], "species": ["Cu", "Cu", "Cu", "Cu", "Cu", "Cu", "Cu", "Cu", "Cu", "Cu", "Cu", "Cu", "Cu", "Cu", "Cu", "Cu", "Cu", "Cu", "Cu", "Cu", "Cu", "Cu", "Cu", "Cu", "Cu", "Cu", "Cu", "Cu", "As", "Cu", "Cu", "As", "As", "As", "In", "In", "In", "In", "As", "As", "As", "As", "In", "In", "In", "In", "As", "As", "As", "As", "In", "In", "In", "In", "As", "As", "As", "As", "In", "In", "In", "In", "As", "As", "As", "As", "In", "In", "In", "In", "As", "As", "As", "As", "In", "In", "In", "In", "As", "As", "As", "As", "In", "In", "In", "In", "As", "As", "As", "As", "In", "In", "In", "In", "As", "As", "As", "As", "Cu", "Cu", "Cu", "Cu", "Cu", "Cu", "As", "Cu", "Cu", "Cu", "Cu", "Cu", "Cu", "Cu", "Cu", "Cu", "Cu", "Cu", "Cu", "Cu", "Cu", "Cu", "Cu", "Cu", "Cu", "Cu", "Cu", "Cu", "Cu", "Cu", "Cu", "Cu", "Cu", "Cu", "Cu", "Cu", "Cu", "Cu", "Cu", "Cu", "Cu", "Cu", "Cu", "Cu", "Cu", "Cu", "Cu", "Cu", "Cu", "Cu", "Cu", "Cu", "Cu", "Cu", "Cu", "Cu"], "cartesian_positions_angstrom": [[-5.038, -0.17, -17.484], [-9.359, -1.413, -17.463], [-9.345, -3.866, -17.458], [-9.342, -6.338, -17.454], [-5.027, -5.112, -17.452], [-5.036, -7.563, -17.456], [-5.025, -2.642, -17.45], [-6.993, -1.408, -16.377], [-2.649, -5.115, -16.365], [-2.686, -0.168, -16.371], [-11.315, -7.571, -16.372], [-6.965, -3.866, -16.356], [-2.67, -2.632, -16.352], [-6.986, -6.35, -16.34], [-0.332, -0.172, -15.369], [-4.686, -1.406, -15.32], [-9.013, -7.574, -15.32], [-8.947, -5.102, -15.317], [-4.626, -3.877, -15.309], [-8.958, -2.623, -15.269], [-4.639, -6.35, -15.255], [-6.639, -2.652, -14.151], [-2.238, -3.837, -14.146], [-10.959, -6.328, -14.15], [-2.28, -1.389, -14.144], [-6.745, -0.18, -14.144], [-6.565, -5.142, -14.126], [-6.592, -7.585, -14.114], [-4.39, -0.175, -13.181], [-8.593, -6.334, -13.16], [-4.255, -2.646, -13.151], [-8.541, -3.878, -13.128], [-4.221, -5.095, -13.103], [-0.346, -0.175, -13.02], [-2.074, -2.183, -11.549], [-6.445, -6.504, -11.544], [-6.354, -2.225, -11.497], [-10.644, -6.462, -11.464], [-6.543, -0.03, -9.975], [-2.193, -0.02, -9.943], [-10.757, -4.302, -9.914], [-6.444, -4.371, -9.916], [-4.367, -0.009, -8.427], [-0.041, -0.008, -8.4], [-8.603, -4.33, -8.378], [-4.29, -4.319, -8.385], [-4.314, -6.487, -6.878], [-8.641, -6.499, -6.88], [-8.634, -2.163, -6.873], [-4.32, -2.154, -6.879], [-6.478, -2.16, -5.344], [-2.16, -2.16, -5.344], [-6.478, -6.478, -5.344], [-10.797, -6.478, -5.344], [-6.478, 0.0, -3.818], [-2.16, 0.0, -3.818], [-6.478, -4.319, -3.818], [-2.16, -4.319, -3.818], [-4.319, -4.319, -2.29], [-8.638, -4.319, -2.29], [-8.638, 0.0, -2.29], [-4.319, 0.0, -2.29], [-4.319, -2.16, -0.764], [-8.638, -2.16, -0.764], [-4.319, -6.478, -0.764], [-8.638, -6.478, -0.764], [-10.797, -6.478, 0.764], [-6.478, -6.478, 0.764], [-6.478, -2.16, 0.764], [-2.16, -2.16, 0.764], [-2.16, -4.319, 2.29], [-6.478, -4.319, 2.29], [-6.478, 0.0, 2.29], [-2.16, 0.0, 2.29], [-4.319, 0.0, 3.818], [0.0, 0.0, 3.818], [-4.319, -4.319, 3.818], [-8.638, -4.319, 3.818], [-8.638, -6.478, 5.344], [-4.319, -6.478, 5.344], [-4.319, -2.16, 5.344], [-8.638, -2.16, 5.344], [-2.159, -2.137, 6.852], [-6.481, -2.091, 6.86], [-10.8, -6.538, 6.86], [-6.478, -6.492, 6.852], [-10.757, -4.342, 8.326], [-6.438, -4.288, 8.326], [-2.164, 0.004, 8.425], [-10.828, -8.634, 8.51], [-8.591, -4.311, 9.813], [-4.271, -4.31, 9.813], [-8.616, -8.629, 9.984], [-4.386, -8.631, 10.048], [-4.275, -2.244, 11.458], [-8.591, -6.376, 11.459], [-8.864, -2.305, 11.568], [-4.546, -6.317, 11.569], [-10.824, -6.174, 12.58], [-6.504, -2.449, 12.58], [-2.217, -3.653, 12.626], [-6.535, -4.971, 12.629], [-6.58, -7.384, 12.66], [-2.261, -1.24, 12.662], [-10.87, -8.63, 12.858], [-8.482, -3.678, 13.715], [-4.164, -4.944, 13.717], [-4.21, -7.402, 13.79], [-8.532, -1.222, 13.79], [-8.485, -8.631, 13.797], [-4.209, -2.487, 13.829], [-8.527, -6.136, 13.83], [-10.503, -4.903, 14.811], [-6.185, -3.718, 14.812], [-6.189, -8.63, 14.824], [-1.846, -2.463, 14.875], [-6.163, -6.159, 14.874], [-10.472, -7.376, 14.916], [-6.155, -1.246, 14.917], [-8.154, -4.919, 15.931], [-3.835, -3.704, 15.931], [-12.475, -8.63, 15.945], [-8.138, -2.472, 15.954], [-3.817, -6.15, 15.955], [-3.808, -1.233, 15.97], [-8.126, -7.389, 15.971], [-10.112, -3.694, 17.026], [-5.788, -2.473, 17.021], [-1.464, -1.224, 17.019], [-10.104, -6.148, 17.022], [-5.792, -4.929, 17.026], [-10.093, -8.63, 17.057], [-5.781, -7.397, 17.018], [-3.425, -4.925, 18.114], [-7.747, -3.699, 18.115], [-3.425, -2.466, 18.116], [-12.054, -7.394, 18.11], [-7.739, -6.156, 18.117], [-7.74, -1.226, 18.105], [-7.733, -8.629, 18.118], [-5.378, -6.163, 19.187], [-9.702, -4.926, 19.191], [-5.389, -3.697, 19.182], [-5.381, -8.626, 19.179], [-9.699, -7.39, 19.19], [-9.706, -2.462, 19.181], [-5.382, -1.229, 19.192], [-7.337, -7.394, 20.271], [-11.653, -6.162, 20.287], [-7.336, -4.929, 20.286], [-3.025, -1.226, 20.272], [-11.657, -8.627, 20.272], [-3.021, -3.697, 20.274], [-7.344, -2.46, 20.271]]}, "structure_relaxed_in_r2scan": {"lattice_angstrom": [[-8.638, 0.0, 0.0], [-4.319, -8.638, 0.0], [-4.263, -1.051, 38.798]], "species": ["Cu", "Cu", "Cu", "Cu", "Cu", "Cu", "Cu", "Cu", "Cu", "Cu", "Cu", "Cu", "Cu", "Cu", "Cu", "Cu", "Cu", "Cu", "Cu", "Cu", "Cu", "Cu", "Cu", "Cu", "Cu", "Cu", "Cu", "Cu", "As", "Cu", "Cu", "As", "As", "As", "In", "In", "In", "In", "As", "As", "As", "As", "In", "In", "In", "In", "As", "As", "As", "As", "In", "In", "In", "In", "As", "As", "As", "As", "In", "In", "In", "In", "As", "As", "As", "As", "In", "In", "In", "In", "As", "As", "As", "As", "In", "In", "In", "In", "As", "As", "As", "As", "In", "In", "In", "In", "As", "As", "As", "As", "In", "In", "In", "In", "As", "As", "As", "As", "Cu", "Cu", "Cu", "Cu", "Cu", "Cu", "As", "Cu", "Cu", "Cu", "Cu", "Cu", "Cu", "Cu", "Cu", "Cu", "Cu", "Cu", "Cu", "Cu", "Cu", "Cu", "Cu", "Cu", "Cu", "Cu", "Cu", "Cu", "Cu", "Cu", "Cu", "Cu", "Cu", "Cu", "Cu", "Cu", "Cu", "Cu", "Cu", "Cu", "Cu", "Cu", "Cu", "Cu", "Cu", "Cu", "Cu", "Cu", "Cu", "Cu", "Cu", "Cu", "Cu", "Cu", "Cu", "Cu"], "cartesian_positions_angstrom": [[-5.04, -0.165, -17.503], [-9.356, -1.416, -17.464], [-9.346, -3.866, -17.469], [-9.341, -6.332, -17.464], [-5.026, -5.109, -17.461], [-5.035, -7.567, -17.471], [-5.029, -2.641, -17.463], [-6.99, -1.398, -16.381], [-2.65, -5.108, -16.364], [-2.682, -0.157, -16.376], [-11.31, -7.563, -16.367], [-6.968, -3.858, -16.363], [-2.657, -2.628, -16.36], [-6.981, -6.339, -16.361], [-0.336, -0.164, -15.367], [-4.679, -1.404, -15.345], [-9.009, -7.565, -15.339], [-8.947, -5.095, -15.329], [-4.621, -3.869, -15.322], [-8.943, -2.617, -15.276], [-4.63, -6.348, -15.281], [-6.631, -2.641, -14.17], [-2.228, -3.821, -14.16], [-10.95, -6.308, -14.169], [-2.282, -1.369, -14.17], [-6.747, -0.169, -14.134], [-6.572, -5.124, -14.16], [-6.588, -7.57, -14.148], [-4.385, -0.167, -13.211], [-8.583, -6.344, -13.153], [-4.255, -2.607, -13.137], [-8.538, -3.914, -13.136], [-4.22, -5.027, -13.139], [-0.368, -0.181, -12.996], [-2.041, -2.162, -11.554], [-6.388, -6.558, -11.583], [-6.378, -2.212, -11.519], [-10.657, -6.455, -11.482], [-6.556, -0.022, -9.967], [-2.214, -0.028, -9.908], [-10.753, -4.296, -9.913], [-6.44, -4.39, -9.941], [-4.387, -0.011, -8.408], [-0.052, -0.012, -8.391], [-8.59, -4.337, -8.391], [-4.299, -4.321, -8.399], [-4.315, -6.484, -6.869], [-8.643, -6.496, -6.864], [-8.633, -2.172, -6.865], [-4.325, -2.162, -6.866], [-6.478, -2.16, -5.344], [-2.16, -2.16, -5.344], [-6.478, -6.478, -5.344], [-10.797, -6.478, -5.344], [-6.478, 0.0, -3.818], [-2.16, 0.0, -3.818], [-6.478, -4.319, -3.818], [-2.16, -4.319, -3.818], [-4.319, -4.319, -2.29], [-8.638, -4.319, -2.29], [-8.638, 0.0, -2.29], [-4.319, 0.0, -2.29], [-4.319, -2.16, -0.764], [-8.638, -2.16, -0.764], [-4.319, -6.478, -0.764], [-8.638, -6.478, -0.764], [-10.797, -6.478, 0.764], [-6.478, -6.478, 0.764], [-6.478, -2.16, 0.764], [-2.16, -2.16, 0.764], [-2.16, -4.319, 2.29], [-6.478, -4.319, 2.29], [-6.478, 0.0, 2.29], [-2.16, 0.0, 2.29], [-4.319, 0.0, 3.818], [0.0, 0.0, 3.818], [-4.319, -4.319, 3.818], [-8.638, -4.319, 3.818], [-8.638, -6.478, 5.344], [-4.319, -6.478, 5.344], [-4.319, -2.16, 5.344], [-8.638, -2.16, 5.344], [-2.159, -2.142, 6.866], [-6.48, -2.102, 6.868], [-10.799, -6.534, 6.867], [-6.479, -6.494, 6.865], [-10.755, -4.347, 8.328], [-6.439, -4.291, 8.326], [-2.16, 0.002, 8.425], [-10.828, -8.635, 8.495], [-8.587, -4.318, 9.838], [-4.268, -4.303, 9.834], [-8.62, -8.633, 9.996], [-4.372, -8.632, 10.067], [-4.29, -2.24, 11.462], [-8.611, -6.388, 11.473], [-8.881, -2.307, 11.572], [-4.565, -6.319, 11.571], [-10.849, -6.173, 12.597], [-6.519, -2.452, 12.598], [-2.22, -3.663, 12.651], [-6.529, -4.956, 12.641], [-6.585, -7.381, 12.669], [-2.268, -1.246, 12.67], [-10.86, -8.632, 12.94], [-8.495, -3.68, 13.732], [-4.177, -4.935, 13.739], [-4.222, -7.392, 13.804], [-8.536, -1.228, 13.804], [-8.488, -8.627, 13.821], [-4.208, -2.482, 13.84], [-8.522, -6.134, 13.844], [-10.515, -4.905, 14.822], [-6.196, -3.722, 14.819], [-6.192, -8.635, 14.836], [-1.852, -2.464, 14.88], [-6.165, -6.16, 14.874], [-10.468, -7.365, 14.956], [-6.151, -1.262, 14.958], [-8.156, -4.919, 15.939], [-3.842, -3.696, 15.941], [-12.472, -8.625, 15.961], [-8.145, -2.469, 15.972], [-3.82, -6.148, 15.97], [-3.804, -1.232, 15.985], [-8.118, -7.388, 15.992], [-10.106, -3.688, 17.033], [-5.786, -2.476, 17.041], [-1.458, -1.221, 17.032], [-10.101, -6.143, 17.038], [-5.789, -4.927, 17.034], [-10.083, -8.629, 17.077], [-5.776, -7.392, 17.017], [-3.421, -4.916, 18.112], [-7.745, -3.698, 18.12], [-3.422, -2.465, 18.122], [-12.05, -7.388, 18.117], [-7.737, -6.148, 18.12], [-7.743, -1.221, 18.11], [-7.724, -8.628, 18.12], [-5.374, -6.162, 19.18], [-9.699, -4.923, 19.186], [-5.385, -3.698, 19.181], [-5.38, -8.614, 19.176], [-9.689, -7.388, 19.188], [-9.705, -2.459, 19.179], [-5.373, -1.23, 19.195], [-7.336, -7.39, 20.265], [-11.648, -6.152, 20.272], [-7.328, -4.93, 20.284], [-3.019, -1.217, 20.266], [-11.65, -8.628, 20.263], [-3.021, -3.688, 20.268], [-7.334, -2.457, 20.261]]}}, {"contact_face": "(111)", "contact_strains_percent": [2.5, -1.4], "area_angstrom2": 111.9, "formula": "As54Cu142In54", "electron_barrier_eV": -0.34, "hole_barrier_eV": 0.59, "interface_energy_J_per_m2": 1.03, "k_mesh": [4, 2, 1], "largest_force_eV_per_angstrom": 0.029, "relaxation_settled": true, "thickest_mixed_layer_angstrom": 0.0, "contact_atoms": 142, "contact_atoms_over_3.6_angstrom_from_the_semiconductors": 100, "structure_from_the_learned_potential": {"lattice_angstrom": [[8.638, 0.0, 0.0], [0.0, 12.957, 0.0], [-2.645, -2.289, 42.611]], "species": ["Cu", "Cu", "Cu", "Cu", "Cu", "Cu", "Cu", "Cu", "Cu", "Cu", "Cu", "Cu", "Cu", "Cu", "Cu", "Cu", "Cu", "Cu", "Cu", "Cu", "Cu", "Cu", "Cu", "Cu", "Cu", "Cu", "Cu", "Cu", "Cu", "Cu", "Cu", "Cu", "Cu", "Cu", "Cu", "Cu", "Cu", "Cu", "Cu", "Cu", "As", "As", "Cu", "Cu", "As", "As", "As", "As", "In", "In", "In", "In", "In", "In", "As", "As", "As", "As", "As", "As", "In", "In", "In", "In", "In", "In", "As", "As", "As", "As", "As", "As", "In", "In", "In", "In", "In", "In", "As", "As", "As", "As", "As", "As", "In", "In", "In", "In", "In", "In", "As", "As", "As", "As", "As", "As", "In", "In", "In", "In", "In", "In", "As", "As", "As", "As", "As", "As", "In", "In", "In", "In", "In", "In", "As", "As", "As", "As", "As", "As", "In", "In", "In", "In", "In", "In", "As", "As", "As", "As", "As", "As", "In", "In", "In", "In", "In", "In", "As", "As", "As", "As", "As", "As", "In", "In", "In", "In", "In", "In", "Cu", "Cu", "Cu", "Cu", "Cu", "Cu", "Cu", "Cu", "Cu", "Cu", "Cu", "Cu", "Cu", "Cu", "Cu", "Cu", "Cu", "Cu", "Cu", "Cu", "Cu", "Cu", "Cu", "Cu", "Cu", "Cu", "Cu", "Cu", "Cu", "Cu", "Cu", "Cu", "Cu", "Cu", "Cu", "Cu", "Cu", "Cu", "Cu", "Cu", "Cu", "Cu", "Cu", "Cu", "Cu", "Cu", "Cu", "Cu", "Cu", "Cu", "Cu", "Cu", "Cu", "Cu", "Cu", "Cu", "Cu", "Cu", "Cu", "Cu", "Cu", "Cu", "Cu", "Cu", "Cu", "Cu", "Cu", "Cu", "Cu", "Cu", "Cu", "Cu", "Cu", "Cu", "Cu", "Cu", "Cu", "Cu", "Cu", "Cu", "Cu", "Cu", "Cu", "Cu", "Cu", "Cu", "Cu", "Cu", "Cu", "Cu", "Cu", "Cu", "Cu", "Cu", "Cu", "Cu", "Cu", "Cu", "Cu", "Cu"], "cartesian_positions_angstrom": [[4.866, 2.981, -17.12], [0.547, 2.981, -17.12], [4.866, 5.569, -17.117], [0.547, 5.569, -17.117], [0.518, 10.754, -17.057], [4.837, 10.754, -17.057], [2.702, 4.275, -17.087], [0.521, 0.379, -17.066], [0.519, 8.171, -17.065], [2.688, 6.881, -17.069], [4.84, 0.379, -17.066], [4.838, 8.171, -17.065], [7.022, 4.275, -17.087], [7.007, 6.881, -17.069], [2.69, 1.669, -17.069], [7.009, 1.669, -17.069], [2.669, 12.071, -17.009], [6.988, 12.071, -17.009], [2.669, 9.436, -17.007], [6.988, 9.436, -17.007], [3.373, 5.565, -15.087], [3.376, 2.986, -15.088], [7.692, 5.565, -15.087], [7.695, 2.986, -15.087], [5.541, 1.678, -15.064], [1.22, 6.874, -15.061], [1.222, 1.678, -15.064], [5.539, 6.874, -15.061], [7.619, 10.755, -15.034], [3.3, 10.755, -15.034], [1.231, 4.274, -15.062], [5.55, 4.274, -15.062], [1.172, 9.431, -14.965], [1.172, 12.077, -14.964], [5.491, 12.077, -14.964], [5.491, 9.431, -14.965], [7.689, 8.157, -14.93], [3.37, 8.157, -14.93], [3.371, 0.393, -14.93], [7.69, 0.393, -14.93], [4.636, 10.753, -13.085], [0.316, 10.753, -13.085], [3.994, 4.277, -13.074], [8.313, 4.277, -13.074], [8.49, 6.643, -13.001], [4.172, 6.643, -13.001], [4.174, 1.912, -13.002], [8.493, 1.912, -13.002], [2.44, 10.79, -11.502], [6.759, 10.789, -11.503], [2.025, 2.099, -11.426], [6.343, 2.099, -11.426], [6.341, 6.533, -11.423], [2.023, 6.533, -11.422], [2.103, 4.313, -9.971], [6.422, 4.314, -9.972], [2.19, 12.907, -9.919], [6.509, 8.674, -9.913], [6.508, 12.907, -9.919], [2.189, 8.674, -9.914], [4.27, 4.313, -8.406], [8.588, 4.312, -8.406], [0.022, 12.938, -8.383], [4.342, 12.939, -8.383], [0.023, 8.644, -8.378], [4.342, 8.645, -8.378], [4.32, 2.155, -6.888], [4.32, 6.47, -6.887], [4.32, 10.792, -6.86], [0.001, 2.154, -6.888], [0.001, 6.469, -6.887], [0.001, 10.792, -6.86], [6.478, 10.797, -5.344], [6.478, 2.16, -5.344], [6.478, 6.478, -5.344], [2.16, 10.797, -5.344], [2.16, 2.16, -5.344], [2.16, 6.478, -5.344], [6.478, 0.0, -3.818], [6.478, 4.319, -3.818], [6.478, 8.638, -3.818], [2.16, 0.0, -3.818], [2.16, 4.319, -3.818], [2.16, 8.638, -3.818], [0.0, 8.638, -2.29], [0.0, 0.0, -2.29], [0.0, 4.319, -2.29], [4.319, 8.638, -2.29], [4.319, 0.0, -2.29], [4.319, 4.319, -2.29], [0.0, 10.797, -0.764], [0.0, 2.16, -0.764], [0.0, 6.478, -0.764], [4.319, 10.797, -0.764], [4.319, 2.16, -0.764], [4.319, 6.478, -0.764], [2.16, 6.478, 0.764], [2.16, 10.797, 0.764], [2.16, 2.16, 0.764], [6.478, 6.478, 0.764], [6.478, 10.797, 0.764], [6.478, 2.16, 0.764], [2.16, 8.638, 2.29], [2.16, 0.0, 2.29], [2.16, 4.319, 2.29], [6.478, 8.638, 2.29], [6.478, 0.0, 2.29], [6.478, 4.319, 2.29], [4.319, 4.319, 3.818], [4.319, 8.638, 3.818], [4.319, 0.0, 3.818], [0.0, 4.319, 3.818], [0.0, 8.638, 3.818], [0.0, 0.0, 3.818], [4.319, 6.478, 5.344], [4.319, 10.797, 5.344], [4.319, 2.16, 5.344], [0.0, 6.478, 5.344], [0.0, 10.797, 5.344], [0.0, 2.16, 5.344], [6.477, 2.163, 6.858], [6.477, 6.49, 6.861], [6.478, 10.801, 6.864], [2.158, 2.163, 6.858], [2.158, 6.49, 6.861], [2.159, 10.801, 6.864], [6.457, 4.325, 8.388], [2.138, 4.325, 8.389], [2.156, 0.006, 8.399], [6.475, 12.963, 8.399], [2.182, 8.643, 8.409], [6.501, 8.643, 8.409], [4.294, 4.326, 9.896], [8.613, 4.326, 9.896], [4.315, 0.01, 9.91], [8.634, 0.01, 9.91], [0.024, 8.646, 9.925], [4.343, 8.645, 9.924], [4.226, 2.173, 11.459], [8.545, 2.173, 11.459], [4.333, 6.473, 11.468], [0.014, 6.473, 11.468], [0.068, 10.812, 11.472], [4.387, 10.812, 11.472], [2.043, 2.228, 13.02], [6.495, 6.395, 13.027], [2.176, 6.395, 13.027], [6.362, 2.228, 13.02], [6.561, 10.849, 13.031], [2.242, 10.849, 13.031], [3.133, 4.582, 15.178], [7.452, 4.582, 15.178], [1.023, 8.464, 15.217], [5.342, 8.464, 15.216], [3.15, 12.353, 15.215], [1.03, 0.685, 15.211], [5.349, 0.685, 15.211], [7.468, 12.354, 15.215], [1.014, 3.298, 15.262], [5.334, 3.298, 15.262], [7.474, 9.744, 15.28], [3.155, 9.744, 15.28], [5.316, 11.058, 15.31], [5.314, 5.869, 15.307], [0.995, 5.868, 15.307], [0.997, 11.058, 15.31], [3.16, 7.186, 15.311], [7.479, 7.186, 15.311], [3.181, 1.981, 15.313], [7.5, 1.981, 15.313], [8.169, 0.677, 17.283], [3.85, 0.677, 17.283], [3.841, 3.302, 17.288], [8.16, 3.302, 17.288], [8.161, 8.469, 17.308], [3.842, 8.468, 17.308], [3.832, 5.864, 17.311], [3.833, 11.06, 17.312], [8.151, 5.864, 17.311], [8.152, 11.06, 17.312], [5.999, 12.362, 17.323], [1.68, 12.362, 17.323], [1.681, 4.577, 17.328], [6.0, 4.577, 17.328], [5.987, 9.75, 17.339], [1.668, 9.75, 17.34], [1.672, 1.985, 17.327], [5.991, 1.984, 17.327], [1.664, 7.18, 17.347], [5.983, 7.18, 17.347], [4.508, 1.988, 19.352], [0.189, 1.987, 19.352], [6.675, 3.285, 19.363], [4.507, 4.58, 19.371], [2.356, 3.285, 19.363], [0.188, 4.58, 19.371], [6.667, 5.877, 19.377], [4.497, 7.172, 19.381], [2.348, 5.877, 19.377], [0.178, 7.172, 19.381], [6.663, 8.467, 19.388], [4.499, 9.759, 19.382], [2.344, 8.467, 19.388], [0.18, 9.759, 19.382], [6.667, 11.055, 19.371], [4.507, 12.352, 19.367], [2.348, 11.055, 19.371], [0.188, 12.352, 19.367], [6.676, 0.69, 19.362], [2.357, 0.69, 19.362], [5.184, 3.285, 21.414], [0.865, 3.285, 21.414], [7.337, 4.582, 21.428], [5.175, 5.878, 21.433], [3.018, 4.582, 21.428], [0.856, 5.878, 21.433], [7.329, 7.175, 21.446], [5.167, 8.465, 21.448], [3.01, 7.175, 21.447], [0.848, 8.465, 21.448], [7.329, 9.757, 21.446], [5.176, 11.053, 21.431], [3.01, 9.757, 21.446], [0.857, 11.053, 21.431], [7.338, 12.348, 21.425], [5.184, 0.689, 21.412], [3.019, 12.348, 21.425], [0.865, 0.689, 21.412], [7.345, 1.986, 21.413], [3.026, 1.987, 21.413], [5.847, 4.585, 23.486], [1.528, 4.585, 23.485], [8.003, 5.88, 23.49], [5.833, 7.171, 23.51], [3.684, 5.88, 23.49], [1.514, 7.171, 23.511], [8.003, 8.465, 23.526], [5.834, 9.759, 23.51], [3.684, 8.465, 23.526], [1.515, 9.759, 23.51], [8.004, 11.05, 23.488], [5.848, 12.344, 23.483], [3.685, 11.051, 23.488], [1.529, 12.345, 23.483], [8.02, 0.688, 23.465], [5.856, 1.986, 23.458], [3.701, 0.688, 23.465], [1.537, 1.987, 23.458], [8.019, 3.284, 23.466], [3.7, 3.284, 23.466]]}, "structure_relaxed_in_r2scan": {"lattice_angstrom": [[8.638, 0.0, 0.0], [0.0, 12.957, 0.0], [-2.702, -2.291, 42.608]], "species": ["Cu", "Cu", "Cu", "Cu", "Cu", "Cu", "Cu", "Cu", "Cu", "Cu", "Cu", "Cu", "Cu", "Cu", "Cu", "Cu", "Cu", "Cu", "Cu", "Cu", "Cu", "Cu", "Cu", "Cu", "Cu", "Cu", "Cu", "Cu", "Cu", "Cu", "Cu", "Cu", "Cu", "Cu", "Cu", "Cu", "Cu", "Cu", "Cu", "Cu", "As", "As", "Cu", "Cu", "As", "As", "As", "As", "In", "In", "In", "In", "In", "In", "As", "As", "As", "As", "As", "As", "In", "In", "In", "In", "In", "In", "As", "As", "As", "As", "As", "As", "In", "In", "In", "In", "In", "In", "As", "As", "As", "As", "As", "As", "In", "In", "In", "In", "In", "In", "As", "As", "As", "As", "As", "As", "In", "In", "In", "In", "In", "In", "As", "As", "As", "As", "As", "As", "In", "In", "In", "In", "In", "In", "As", "As", "As", "As", "As", "As", "In", "In", "In", "In", "In", "In", "As", "As", "As", "As", "As", "As", "In", "In", "In", "In", "In", "In", "As", "As", "As", "As", "As", "As", "In", "In", "In", "In", "In", "In", "Cu", "Cu", "Cu", "Cu", "Cu", "Cu", "Cu", "Cu", "Cu", "Cu", "Cu", "Cu", "Cu", "Cu", "Cu", "Cu", "Cu", "Cu", "Cu", "Cu", "Cu", "Cu", "Cu", "Cu", "Cu", "Cu", "Cu", "Cu", "Cu", "Cu", "Cu", "Cu", "Cu", "Cu", "Cu", "Cu", "Cu", "Cu", "Cu", "Cu", "Cu", "Cu", "Cu", "Cu", "Cu", "Cu", "Cu", "Cu", "Cu", "Cu", "Cu", "Cu", "Cu", "Cu", "Cu", "Cu", "Cu", "Cu", "Cu", "Cu", "Cu", "Cu", "Cu", "Cu", "Cu", "Cu", "Cu", "Cu", "Cu", "Cu", "Cu", "Cu", "Cu", "Cu", "Cu", "Cu", "Cu", "Cu", "Cu", "Cu", "Cu", "Cu", "Cu", "Cu", "Cu", "Cu", "Cu", "Cu", "Cu", "Cu", "Cu", "Cu", "Cu", "Cu", "Cu", "Cu", "Cu", "Cu", "Cu", "Cu"], "cartesian_positions_angstrom": [[4.879, 2.981, -17.128], [0.56, 2.981, -17.128], [4.878, 5.572, -17.126], [0.559, 5.572, -17.126], [0.539, 10.756, -17.063], [4.858, 10.756, -17.063], [2.716, 4.277, -17.107], [0.534, 0.384, -17.071], [0.534, 8.171, -17.068], [2.696, 6.885, -17.072], [4.853, 0.384, -17.071], [4.853, 8.171, -17.068], [7.035, 4.277, -17.107], [7.015, 6.885, -17.072], [2.698, 1.67, -17.074], [7.018, 1.67, -17.074], [2.684, 12.075, -17.021], [7.003, 12.075, -17.021], [2.684, 9.436, -17.019], [7.003, 9.436, -17.019], [3.37, 5.559, -15.1], [3.372, 2.995, -15.101], [7.689, 5.559, -15.1], [7.691, 2.995, -15.101], [5.541, 1.692, -15.064], [1.221, 6.862, -15.06], [1.222, 1.692, -15.064], [5.54, 6.862, -15.06], [7.617, 10.756, -15.046], [3.298, 10.756, -15.046], [1.234, 4.277, -15.092], [5.553, 4.277, -15.092], [1.17, 9.423, -14.975], [1.171, 12.089, -14.978], [5.49, 12.089, -14.978], [5.489, 9.423, -14.975], [7.681, 8.161, -14.925], [3.362, 8.161, -14.925], [3.363, 0.392, -14.927], [7.682, 0.392, -14.927], [4.639, 10.76, -13.108], [0.32, 10.76, -13.108], [4.044, 4.279, -13.092], [8.362, 4.278, -13.092], [8.467, 6.645, -13.012], [4.148, 6.645, -13.012], [4.154, 1.913, -13.014], [8.472, 1.913, -13.014], [2.452, 10.794, -11.535], [6.771, 10.793, -11.535], [2.005, 2.108, -11.445], [6.324, 2.108, -11.445], [6.32, 6.526, -11.441], [2.001, 6.526, -11.441], [2.089, 4.315, -9.952], [6.408, 4.316, -9.952], [2.183, 12.909, -9.922], [6.501, 8.68, -9.919], [6.502, 12.908, -9.922], [2.182, 8.68, -9.919], [4.261, 4.313, -8.407], [8.58, 4.313, -8.407], [0.017, 12.938, -8.394], [4.336, 12.938, -8.394], [0.017, 8.645, -8.391], [4.336, 8.645, -8.392], [4.317, 2.153, -6.875], [4.318, 6.474, -6.874], [4.318, 10.793, -6.854], [-0.002, 2.153, -6.875], [-0.002, 6.474, -6.874], [-0.001, 10.793, -6.854], [6.478, 10.797, -5.344], [6.478, 2.16, -5.344], [6.478, 6.478, -5.344], [2.16, 10.797, -5.344], [2.16, 2.16, -5.344], [2.16, 6.478, -5.344], [6.478, 0.0, -3.818], [6.478, 4.319, -3.818], [6.478, 8.638, -3.818], [2.16, 0.0, -3.818], [2.16, 4.319, -3.818], [2.16, 8.638, -3.818], [0.0, 8.638, -2.29], [0.0, 0.0, -2.29], [0.0, 4.319, -2.29], [4.319, 8.638, -2.29], [4.319, 0.0, -2.29], [4.319, 4.319, -2.29], [0.0, 10.797, -0.764], [0.0, 2.16, -0.764], [0.0, 6.478, -0.764], [4.319, 10.797, -0.764], [4.319, 2.16, -0.764], [4.319, 6.478, -0.764], [2.16, 6.478, 0.764], [2.16, 10.797, 0.764], [2.16, 2.16, 0.764], [6.478, 6.478, 0.764], [6.478, 10.797, 0.764], [6.478, 2.16, 0.764], [2.16, 8.638, 2.29], [2.16, 0.0, 2.29], [2.16, 4.319, 2.29], [6.478, 8.638, 2.29], [6.478, 0.0, 2.29], [6.478, 4.319, 2.29], [4.319, 4.319, 3.818], [4.319, 8.638, 3.818], [4.319, 0.0, 3.818], [0.0, 4.319, 3.818], [0.0, 8.638, 3.818], [0.0, 0.0, 3.818], [4.319, 6.478, 5.344], [4.319, 10.797, 5.344], [4.319, 2.16, 5.344], [0.0, 6.478, 5.344], [0.0, 10.797, 5.344], [0.0, 2.16, 5.344], [6.479, 2.161, 6.87], [6.479, 6.484, 6.874], [6.479, 10.797, 6.875], [2.16, 2.161, 6.87], [2.16, 6.484, 6.874], [2.16, 10.797, 6.875], [6.464, 4.321, 8.39], [2.145, 4.321, 8.39], [2.16, 0.004, 8.395], [6.479, 12.96, 8.395], [2.187, 8.64, 8.409], [6.506, 8.64, 8.409], [4.304, 4.321, 9.917], [8.623, 4.32, 9.917], [4.32, 0.004, 9.924], [8.639, 0.005, 9.924], [0.032, 8.64, 9.944], [4.351, 8.64, 9.944], [4.214, 2.165, 11.469], [8.533, 2.165, 11.469], [4.357, 6.466, 11.48], [0.038, 6.466, 11.48], [0.096, 10.81, 11.48], [4.415, 10.81, 11.48], [2.031, 2.201, 13.052], [6.527, 6.356, 13.059], [2.208, 6.356, 13.059], [6.35, 2.201, 13.052], [6.596, 10.894, 13.062], [2.277, 10.895, 13.062], [3.149, 4.586, 15.17], [7.468, 4.587, 15.17], [1.035, 8.464, 15.234], [5.354, 8.464, 15.234], [3.169, 12.357, 15.217], [1.048, 0.684, 15.223], [5.367, 0.684, 15.223], [7.488, 12.357, 15.217], [1.03, 3.308, 15.272], [5.349, 3.308, 15.272], [7.493, 9.741, 15.282], [3.174, 9.741, 15.282], [5.327, 11.063, 15.318], [5.322, 5.864, 15.313], [1.003, 5.864, 15.313], [1.008, 11.063, 15.318], [3.178, 7.199, 15.314], [7.497, 7.199, 15.314], [3.2, 1.982, 15.318], [7.519, 1.982, 15.318], [8.166, 0.675, 17.291], [3.847, 0.675, 17.291], [3.838, 3.307, 17.291], [8.156, 3.307, 17.291], [8.153, 8.471, 17.321], [3.834, 8.471, 17.321], [3.827, 5.865, 17.311], [3.832, 11.061, 17.316], [8.146, 5.865, 17.311], [8.151, 11.061, 17.316], [5.996, 12.363, 17.332], [1.677, 12.363, 17.332], [1.678, 4.577, 17.34], [5.997, 4.577, 17.34], [5.983, 9.755, 17.342], [1.664, 9.755, 17.342], [1.668, 1.986, 17.331], [5.988, 1.986, 17.331], [1.658, 7.177, 17.349], [5.977, 7.177, 17.348], [4.504, 1.988, 19.363], [0.185, 1.988, 19.363], [6.671, 3.284, 19.36], [4.501, 4.584, 19.382], [2.352, 3.284, 19.36], [0.182, 4.584, 19.382], [6.663, 5.88, 19.373], [4.492, 7.174, 19.39], [2.344, 5.88, 19.373], [0.173, 7.174, 19.39], [6.657, 8.467, 19.379], [4.494, 9.758, 19.391], [2.338, 8.467, 19.379], [0.175, 9.758, 19.391], [6.664, 11.054, 19.368], [4.503, 12.35, 19.379], [2.345, 11.054, 19.368], [0.184, 12.35, 19.379], [6.673, 0.691, 19.359], [2.354, 0.691, 19.359], [5.179, 3.286, 21.405], [0.86, 3.286, 21.405], [7.326, 4.584, 21.424], [5.172, 5.882, 21.426], [3.008, 4.584, 21.424], [0.854, 5.882, 21.426], [7.319, 7.179, 21.445], [5.165, 8.465, 21.441], [3.0, 7.179, 21.445], [0.846, 8.465, 21.441], [7.32, 9.754, 21.444], [5.173, 11.05, 21.424], [3.0, 9.754, 21.444], [0.854, 11.05, 21.424], [7.328, 12.347, 21.422], [5.18, 0.689, 21.404], [3.009, 12.347, 21.422], [0.861, 0.689, 21.404], [7.333, 1.987, 21.412], [3.014, 1.987, 21.412], [5.828, 4.585, 23.479], [1.509, 4.585, 23.479], [7.988, 5.88, 23.473], [5.821, 7.169, 23.507], [3.669, 5.88, 23.473], [1.502, 7.169, 23.507], [7.99, 8.465, 23.511], [5.821, 9.761, 23.504], [3.672, 8.465, 23.511], [1.502, 9.761, 23.504], [7.989, 11.051, 23.472], [5.829, 12.345, 23.476], [3.67, 11.051, 23.472], [1.51, 12.345, 23.476], [8.001, 0.686, 23.452], [5.838, 1.987, 23.451], [3.682, 0.686, 23.452], [1.519, 1.987, 23.451], [8.0, 3.288, 23.454], [3.681, 3.288, 23.454]]}}, {"contact_face": "(311)", "contact_strains_percent": [-0.5, -3.5], "area_angstrom2": 111.9, "formula": "As53Cu122In48", "electron_barrier_eV": -0.36, "hole_barrier_eV": 0.61, "interface_energy_J_per_m2": 1.14, "k_mesh": [4, 2, 1], "largest_force_eV_per_angstrom": 0.031, "relaxation_settled": true, "thickest_mixed_layer_angstrom": 1.1, "contact_atoms": 122, "contact_atoms_over_3.6_angstrom_from_the_semiconductors": 73, "structure_from_the_learned_potential": {"lattice_angstrom": [[4.319, 8.638, 0.0], [-8.638, 8.638, 0.0], [-0.173, 4.358, 37.888]], "species": ["Cu", "Cu", "Cu", "Cu", "Cu", "Cu", "Cu", "Cu", "Cu", "Cu", "Cu", "Cu", "Cu", "Cu", "Cu", "Cu", "Cu", "Cu", "Cu", "Cu", "Cu", "Cu", "Cu", "Cu", "Cu", "Cu", "Cu", "Cu", "Cu", "Cu", "Cu", "Cu", "Cu", "Cu", "Cu", "As", "As", "As", "As", "As", "In", "In", "In", "In", "In", "In", "As", "As", "As", "As", "As", "As", "In", "In", "In", "In", "In", "In", "As", "As", "As", "As", "As", "As", "In", "In", "In", "In", "In", "In", "As", "As", "As", "As", "As", "As", "In", "In", "In", "In", "In", "In", "As", "As", "As", "As", "As", "As", "In", "In", "In", "In", "In", "In", "As", "As", "As", "As", "As", "As", "In", "In", "In", "In", "In", "In", "As", "As", "As", "As", "As", "As", "In", "In", "In", "In", "In", "In", "As", "As", "As", "As", "As", "As", "In", "In", "In", "In", "In", "In", "As", "As", "Cu", "As", "As", "As", "Cu", "Cu", "Cu", "Cu", "Cu", "Cu", "Cu", "Cu", "Cu", "As", "Cu", "Cu", "Cu", "Cu", "Cu", "Cu", "Cu", "Cu", "Cu", "Cu", "Cu", "Cu", "Cu", "Cu", "Cu", "Cu", "Cu", "Cu", "Cu", "Cu", "Cu", "Cu", "Cu", "Cu", "Cu", "Cu", "Cu", "Cu", "Cu", "Cu", "Cu", "Cu", "Cu", "Cu", "Cu", "Cu", "Cu", "Cu", "Cu", "Cu", "Cu", "Cu", "Cu", "Cu", "Cu", "Cu", "Cu", "Cu", "Cu", "Cu", "Cu", "Cu", "Cu", "Cu", "Cu", "Cu", "Cu", "Cu", "Cu", "Cu", "Cu", "Cu", "Cu", "Cu", "Cu", "Cu", "Cu", "Cu", "Cu", "Cu", "Cu", "Cu", "Cu", "Cu", "Cu", "Cu", "Cu"], "cartesian_positions_angstrom": [[-0.387, 6.575, -16.417], [1.619, 8.124, -16.409], [-3.91, 8.96, -16.385], [0.045, 12.071, -16.399], [-1.935, 10.538, -16.38], [-5.892, 7.37, -16.373], [-3.513, 14.418, -16.359], [-5.496, 12.85, -16.341], [-2.321, 4.992, -16.373], [-0.765, 1.074, -16.32], [1.155, 2.635, -16.299], [-3.688, 6.7, -15.341], [0.26, 9.813, -15.332], [-1.767, 8.317, -15.323], [-4.907, 16.073, -15.29], [1.761, 5.89, -15.277], [-1.342, 13.777, -15.28], [-3.331, 12.254, -15.247], [-7.284, 9.06, -15.233], [-5.338, 10.623, -15.222], [-0.228, 4.31, -15.233], [-2.119, 2.759, -15.229], [0.419, 7.607, -14.246], [-5.108, 8.415, -14.21], [-1.575, 6.083, -14.175], [-1.194, 11.576, -14.184], [-3.169, 10.053, -14.153], [-3.506, 4.456, -14.147], [-2.704, 15.433, -14.125], [2.408, 9.125, -14.098], [-6.778, 12.301, -14.07], [-4.738, 13.897, -14.019], [-0.001, 2.066, -13.925], [-0.967, 9.309, -13.198], [-2.944, 7.865, -13.153], [0.922, 10.868, -13.116], [0.48, 5.477, -13.092], [-4.757, 6.239, -13.06], [-4.657, 11.659, -13.048], [-4.652, 16.114, -12.894], [-7.014, 10.851, -11.638], [-2.316, 10.878, -11.604], [-1.971, 6.169, -11.484], [-1.351, 2.034, -11.385], [-2.5, 15.233, -11.33], [2.195, 6.407, -11.202], [-2.151, 8.585, -10.114], [-2.241, 12.958, -9.984], [-6.484, 8.781, -9.969], [-2.09, 4.161, -9.88], [-6.488, 12.818, -9.854], [2.168, 8.651, -9.846], [-4.287, 8.617, -8.48], [-0.03, 12.958, -8.456], [-0.06, 8.704, -8.425], [-8.606, 8.621, -8.343], [-4.33, 12.874, -8.344], [0.022, 4.36, -8.297], [0.001, 2.157, -6.852], [-0.007, 6.552, -6.874], [-0.019, 10.834, -6.89], [-4.319, 6.476, -6.925], [-4.303, 10.716, -6.871], [-4.305, 15.072, -6.877], [-6.478, 6.478, -5.344], [-6.478, 10.797, -5.344], [2.16, 6.478, -5.344], [-2.16, 2.16, -5.344], [-2.16, 6.478, -5.344], [-2.16, 10.797, -5.344], [-6.478, 8.638, -3.818], [-6.478, 12.957, -3.818], [2.16, 8.638, -3.818], [-2.16, 4.319, -3.818], [-2.16, 8.638, -3.818], [-2.16, 12.957, -3.818], [0.0, 12.957, -2.29], [-4.319, 8.638, -2.29], [-4.319, 12.957, -2.29], [-4.319, 17.276, -2.29], [0.0, 4.319, -2.29], [0.0, 8.638, -2.29], [-4.319, 6.478, -0.764], [-4.319, 10.797, -0.764], [-4.319, 15.116, -0.764], [0.0, 2.16, -0.764], [0.0, 6.478, -0.764], [0.0, 10.797, -0.764], [-2.16, 2.16, 0.764], [-2.16, 6.478, 0.764], [-2.16, 10.797, 0.764], [-2.16, 15.116, 0.764], [-6.478, 10.797, 0.764], [2.16, 6.478, 0.764], [-2.16, 4.319, 2.29], [-2.16, 8.638, 2.29], [-2.16, 12.957, 2.29], [-6.478, 8.638, 2.29], [-6.478, 12.957, 2.29], [2.16, 8.638, 2.29], [-4.319, 17.276, 3.818], [0.0, 4.319, 3.818], [0.0, 8.638, 3.818], [0.0, 12.957, 3.818], [-4.319, 8.638, 3.818], [-4.319, 12.957, 3.818], [0.0, 2.16, 5.344], [0.0, 6.478, 5.344], [0.0, 10.797, 5.344], [-4.319, 6.478, 5.344], [-4.319, 10.797, 5.344], [-4.319, 15.116, 5.344], [-2.19, 15.116, 6.826], [-6.481, 10.804, 6.877], [2.153, 6.5, 6.89], [2.152, 10.78, 6.9], [-2.127, 6.473, 6.817], [-2.149, 10.808, 6.841], [-2.137, 8.63, 8.339], [-2.167, 12.961, 8.361], [-6.508, 8.607, 8.39], [-2.163, 4.365, 8.399], [-6.416, 12.961, 8.458], [2.02, 8.634, 8.52], [-4.36, 5.188, 9.692], [-4.288, 8.112, 9.795], [-4.365, 17.068, 9.848], [0.008, 4.402, 9.854], [-4.244, 12.683, 9.962], [-0.182, 8.787, 10.108], [0.059, 2.115, 11.402], [-4.266, 10.313, 11.456], [-1.8, 10.511, 11.625], [0.273, 6.49, 11.668], [-3.766, 14.824, 11.679], [0.164, 12.002, 11.66], [-6.424, 10.213, 12.48], [2.541, 6.794, 12.481], [-8.432, 8.505, 12.517], [-1.554, 8.208, 12.582], [-1.327, 13.853, 12.631], [-3.322, 12.282, 12.669], [0.34, 9.788, 12.65], [-1.998, 2.749, 12.652], [-0.004, 4.309, 12.666], [-3.644, 6.818, 12.676], [-5.04, 8.517, 13.727], [-3.045, 9.999, 13.71], [-1.415, 6.044, 13.707], [-3.409, 4.543, 13.733], [-2.657, 15.581, 13.794], [2.497, 9.164, 13.806], [-6.486, 12.361, 13.815], [-1.104, 11.62, 13.792], [-4.621, 13.983, 13.843], [0.159, 2.114, 13.834], [0.584, 7.627, 13.828], [-0.876, 9.345, 14.841], [1.095, 10.926, 14.856], [0.731, 5.403, 14.876], [-2.822, 7.797, 14.855], [-1.256, 3.85, 14.868], [-4.822, 6.242, 14.875], [-4.394, 11.708, 14.899], [-2.465, 13.306, 14.901], [-6.356, 10.138, 14.96], [-8.321, 8.579, 14.986], [2.69, 7.018, 14.983], [-4.203, 9.486, 15.979], [-5.771, 13.414, 16.004], [-0.679, 7.117, 15.975], [-3.812, 14.999, 16.056], [1.262, 8.712, 16.002], [-2.251, 11.05, 15.954], [-6.174, 7.923, 15.999], [-1.083, 1.641, 16.012], [-0.292, 12.639, 15.978], [0.888, 3.201, 16.008], [-2.64, 5.559, 15.95], [-2.059, 8.826, 17.072], [-3.632, 12.761, 17.12], [1.456, 6.473, 17.112], [-1.66, 14.338, 17.099], [3.419, 8.056, 17.162], [-0.114, 10.412, 17.075], [-4.016, 7.262, 17.087], [-7.57, 9.626, 17.148], [-2.468, 3.34, 17.082], [-5.592, 11.192, 17.128], [-0.501, 4.903, 17.092], [0.074, 8.178, 18.204], [-1.489, 12.11, 18.194], [-5.034, 14.462, 18.233], [-3.838, 5.041, 18.185], [-7.37, 7.403, 18.234], [2.028, 9.751, 18.207], [-1.876, 6.61, 18.186], [-5.41, 8.963, 18.2], [-0.326, 2.684, 18.216], [-3.441, 10.536, 18.188], [1.644, 4.257, 18.221], [2.206, 7.52, 19.346], [0.652, 11.451, 19.29], [-2.868, 13.821, 19.312], [-1.696, 4.385, 19.3], [-5.22, 6.749, 19.302], [-0.135, 0.456, 19.333], [0.252, 5.958, 19.322], [-3.257, 8.317, 19.291], [-6.809, 10.672, 19.321], [-1.307, 9.879, 19.286], [-4.845, 12.248, 19.324], [-4.27, 15.522, 20.427], [-1.526, 2.137, 20.416], [-0.715, 13.171, 20.4], [0.426, 3.731, 20.423], [-3.063, 6.09, 20.382], [-6.612, 8.459, 20.437], [2.391, 5.32, 20.457], [-1.13, 7.652, 20.431], [-4.649, 10.019, 20.384], [0.821, 9.213, 20.416], [-2.694, 11.59, 20.396]]}, "structure_relaxed_in_r2scan": {"lattice_angstrom": [[4.319, 8.638, 0.0], [-8.638, 8.638, 0.0], [-0.155, 4.354, 37.905]], "species": ["Cu", "Cu", "Cu", "Cu", "Cu", "Cu", "Cu", "Cu", "Cu", "Cu", "Cu", "Cu", "Cu", "Cu", "Cu", "Cu", "Cu", "Cu", "Cu", "Cu", "Cu", "Cu", "Cu", "Cu", "Cu", "Cu", "Cu", "Cu", "Cu", "Cu", "Cu", "Cu", "Cu", "Cu", "Cu", "As", "As", "As", "As", "As", "In", "In", "In", "In", "In", "In", "As", "As", "As", "As", "As", "As", "In", "In", "In", "In", "In", "In", "As", "As", "As", "As", "As", "As", "In", "In", "In", "In", "In", "In", "As", "As", "As", "As", "As", "As", "In", "In", "In", "In", "In", "In", "As", "As", "As", "As", "As", "As", "In", "In", "In", "In", "In", "In", "As", "As", "As", "As", "As", "As", "In", "In", "In", "In", "In", "In", "As", "As", "As", "As", "As", "As", "In", "In", "In", "In", "In", "In", "As", "As", "As", "As", "As", "As", "In", "In", "In", "In", "In", "In", "As", "As", "Cu", "As", "As", "As", "Cu", "Cu", "Cu", "Cu", "Cu", "Cu", "Cu", "Cu", "Cu", "As", "Cu", "Cu", "Cu", "Cu", "Cu", "Cu", "Cu", "Cu", "Cu", "Cu", "Cu", "Cu", "Cu", "Cu", "Cu", "Cu", "Cu", "Cu", "Cu", "Cu", "Cu", "Cu", "Cu", "Cu", "Cu", "Cu", "Cu", "Cu", "Cu", "Cu", "Cu", "Cu", "Cu", "Cu", "Cu", "Cu", "Cu", "Cu", "Cu", "Cu", "Cu", "Cu", "Cu", "Cu", "Cu", "Cu", "Cu", "Cu", "Cu", "Cu", "Cu", "Cu", "Cu", "Cu", "Cu", "Cu", "Cu", "Cu", "Cu", "Cu", "Cu", "Cu", "Cu", "Cu", "Cu", "Cu", "Cu", "Cu", "Cu", "Cu", "Cu", "Cu", "Cu", "Cu", "Cu", "Cu", "Cu"], "cartesian_positions_angstrom": [[-0.383, 6.573, -16.414], [1.616, 8.126, -16.426], [-3.913, 8.961, -16.412], [0.042, 12.067, -16.4], [-1.937, 10.536, -16.396], [-5.903, 7.362, -16.387], [-3.528, 14.427, -16.364], [-5.506, 12.846, -16.343], [-2.316, 4.994, -16.394], [-0.779, 1.082, -16.338], [1.154, 2.634, -16.31], [-3.685, 6.69, -15.372], [0.263, 9.808, -15.354], [-1.768, 8.313, -15.342], [-4.92, 16.078, -15.296], [1.765, 5.888, -15.28], [-1.355, 13.774, -15.282], [-3.334, 12.246, -15.262], [-7.291, 9.056, -15.248], [-5.335, 10.614, -15.236], [-0.212, 4.312, -15.249], [-2.114, 2.776, -15.233], [0.425, 7.603, -14.25], [-5.106, 8.398, -14.253], [-1.57, 6.072, -14.182], [-1.215, 11.574, -14.191], [-3.175, 10.043, -14.161], [-3.519, 4.467, -14.145], [-2.723, 15.44, -14.138], [2.4, 9.137, -14.108], [-6.765, 12.297, -14.066], [-4.736, 13.899, -14.054], [0.01, 2.067, -13.951], [-0.958, 9.307, -13.223], [-2.95, 7.849, -13.19], [0.912, 10.879, -13.133], [0.469, 5.462, -13.081], [-4.765, 6.247, -13.076], [-4.623, 11.688, -13.046], [-4.657, 16.128, -12.883], [-7.0, 10.884, -11.667], [-2.319, 10.834, -11.609], [-1.96, 6.211, -11.482], [-1.347, 2.021, -11.417], [-2.484, 15.225, -11.341], [2.18, 6.422, -11.226], [-2.151, 8.586, -10.053], [-2.222, 12.944, -9.986], [-6.483, 8.792, -9.971], [-2.085, 4.16, -9.892], [-6.48, 12.835, -9.848], [2.149, 8.659, -9.837], [-4.289, 8.617, -8.466], [-0.014, 12.962, -8.46], [-0.067, 8.715, -8.402], [-8.61, 8.621, -8.363], [-4.314, 12.876, -8.353], [0.024, 4.366, -8.313], [0.0, 2.158, -6.847], [-0.003, 6.548, -6.857], [-0.014, 10.846, -6.867], [-4.323, 6.473, -6.907], [-4.309, 10.728, -6.854], [-4.308, 15.079, -6.87], [-6.478, 6.478, -5.344], [-6.478, 10.797, -5.344], [2.16, 6.478, -5.344], [-2.16, 2.16, -5.344], [-2.16, 6.478, -5.344], [-2.16, 10.797, -5.344], [-6.478, 8.638, -3.818], [-6.478, 12.957, -3.818], [2.16, 8.638, -3.818], [-2.16, 4.319, -3.818], [-2.16, 8.638, -3.818], [-2.16, 12.957, -3.818], [0.0, 12.957, -2.29], [-4.319, 8.638, -2.29], [-4.319, 12.957, -2.29], [-4.319, 17.276, -2.29], [0.0, 4.319, -2.29], [0.0, 8.638, -2.29], [-4.319, 6.478, -0.764], [-4.319, 10.797, -0.764], [-4.319, 15.116, -0.764], [0.0, 2.16, -0.764], [0.0, 6.478, -0.764], [0.0, 10.797, -0.764], [-2.16, 2.16, 0.764], [-2.16, 6.478, 0.764], [-2.16, 10.797, 0.764], [-2.16, 15.116, 0.764], [-6.478, 10.797, 0.764], [2.16, 6.478, 0.764], [-2.16, 4.319, 2.29], [-2.16, 8.638, 2.29], [-2.16, 12.957, 2.29], [-6.478, 8.638, 2.29], [-6.478, 12.957, 2.29], [2.16, 8.638, 2.29], [-4.319, 17.276, 3.818], [0.0, 4.319, 3.818], [0.0, 8.638, 3.818], [0.0, 12.957, 3.818], [-4.319, 8.638, 3.818], [-4.319, 12.957, 3.818], [0.0, 2.16, 5.344], [0.0, 6.478, 5.344], [0.0, 10.797, 5.344], [-4.319, 6.478, 5.344], [-4.319, 10.797, 5.344], [-4.319, 15.116, 5.344], [-2.191, 15.106, 6.846], [-6.484, 10.795, 6.884], [2.151, 6.512, 6.901], [2.154, 10.782, 6.915], [-2.126, 6.466, 6.831], [-2.15, 10.792, 6.855], [-2.153, 8.617, 8.335], [-2.164, 12.945, 8.359], [-6.52, 8.611, 8.391], [-2.17, 4.356, 8.404], [-6.42, 12.963, 8.437], [1.986, 8.638, 8.532], [-4.368, 5.201, 9.714], [-4.303, 8.092, 9.817], [-4.384, 17.068, 9.861], [0.014, 4.396, 9.871], [-4.258, 12.689, 9.96], [-0.224, 8.745, 10.154], [0.037, 2.108, 11.399], [-4.262, 10.326, 11.451], [-1.801, 10.537, 11.638], [0.327, 6.457, 11.697], [-3.746, 14.801, 11.686], [0.168, 11.991, 11.652], [-6.426, 10.256, 12.46], [2.582, 6.807, 12.481], [-8.389, 8.512, 12.516], [-1.551, 8.226, 12.6], [-1.333, 13.866, 12.613], [-3.332, 12.286, 12.682], [0.35, 9.783, 12.656], [-2.0, 2.734, 12.655], [-0.001, 4.292, 12.676], [-3.641, 6.85, 12.706], [-5.065, 8.525, 13.732], [-3.052, 10.008, 13.723], [-1.396, 6.057, 13.709], [-3.393, 4.562, 13.701], [-2.662, 15.573, 13.802], [2.511, 9.164, 13.802], [-6.493, 12.368, 13.825], [-1.103, 11.637, 13.802], [-4.631, 13.978, 13.861], [0.162, 2.113, 13.842], [0.598, 7.645, 13.835], [-0.876, 9.35, 14.845], [1.092, 10.938, 14.851], [0.73, 5.416, 14.88], [-2.824, 7.805, 14.864], [-1.254, 3.851, 14.868], [-4.825, 6.234, 14.879], [-4.404, 11.704, 14.906], [-2.475, 13.307, 14.904], [-6.362, 10.139, 14.961], [-8.321, 8.572, 14.991], [2.689, 7.018, 14.995], [-4.213, 9.484, 15.995], [-5.778, 13.411, 16.017], [-0.677, 7.12, 15.98], [-3.812, 14.999, 16.073], [1.272, 8.72, 16.004], [-2.254, 11.052, 15.965], [-6.173, 7.919, 16.002], [-1.085, 1.639, 16.008], [-0.292, 12.645, 15.976], [0.894, 3.209, 16.021], [-2.637, 5.558, 15.942], [-2.053, 8.828, 17.082], [-3.637, 12.76, 17.128], [1.458, 6.479, 17.114], [-1.662, 14.34, 17.095], [3.422, 8.057, 17.176], [-0.106, 10.414, 17.071], [-4.01, 7.264, 17.091], [-7.569, 9.628, 17.148], [-2.467, 3.339, 17.079], [-5.589, 11.186, 17.136], [-0.499, 4.903, 17.088], [0.082, 8.181, 18.203], [-1.485, 12.112, 18.191], [-5.031, 14.457, 18.24], [-3.828, 5.044, 18.183], [-7.37, 7.411, 18.24], [2.034, 9.753, 18.208], [-1.869, 6.608, 18.181], [-5.414, 8.957, 18.211], [-0.323, 2.679, 18.215], [-3.434, 10.536, 18.191], [1.65, 4.261, 18.227], [2.211, 7.519, 19.352], [0.658, 11.451, 19.29], [-2.86, 13.827, 19.304], [-1.689, 4.382, 19.29], [-5.212, 6.747, 19.302], [-0.129, 0.461, 19.353], [0.257, 5.959, 19.32], [-3.248, 8.316, 19.295], [-6.805, 10.676, 19.323], [-1.291, 9.882, 19.284], [-4.843, 12.242, 19.334], [-4.264, 15.525, 20.424], [-1.522, 2.136, 20.419], [-0.705, 13.163, 20.397], [0.431, 3.74, 20.418], [-3.053, 6.09, 20.38], [-6.605, 8.461, 20.451], [2.397, 5.316, 20.461], [-1.116, 7.652, 20.425], [-4.639, 10.008, 20.385], [0.837, 9.218, 20.418], [-2.681, 11.59, 20.387]]}}, {"contact_face": "(111)", "contact_strains_percent": [5.9, -4.7], "area_angstrom2": 111.9, "formula": "As48Cu144In42", "electron_barrier_eV": -0.34, "hole_barrier_eV": 0.59, "interface_energy_J_per_m2": 0.97, "k_mesh": [4, 2, 1], "largest_force_eV_per_angstrom": 0.029, "relaxation_settled": true, "thickest_mixed_layer_angstrom": 0.1, "contact_atoms": 144, "contact_atoms_over_3.6_angstrom_from_the_semiconductors": 100, "structure_from_the_learned_potential": {"lattice_angstrom": [[4.319, 8.638, 0.0], [-8.638, 8.638, 0.0], [2.23, -2.498, 37.739]], "species": ["Cu", "Cu", "Cu", "Cu", "Cu", "Cu", "Cu", "Cu", "Cu", "Cu", "Cu", "Cu", "Cu", "Cu", "Cu", "Cu", "Cu", "Cu", "Cu", "Cu", "Cu", "Cu", "Cu", "Cu", "Cu", "Cu", "Cu", "Cu", "Cu", "Cu", "Cu", "Cu", "Cu", "Cu", "Cu", "Cu", "Cu", "Cu", "Cu", "Cu", "Cu", "Cu", "As", "As", "As", "As", "As", "As", "In", "In", "In", "In", "In", "In", "As", "As", "As", "As", "As", "As", "In", "In", "In", "In", "In", "In", "As", "As", "As", "As", "As", "As", "In", "In", "In", "In", "In", "In", "As", "As", "As", "As", "As", "As", "In", "In", "In", "In", "In", "In", "As", "As", "As", "As", "As", "As", "In", "In", "In", "In", "In", "In", "As", "As", "As", "As", "As", "As", "In", "In", "In", "In", "In", "In", "As", "As", "As", "As", "As", "As", "In", "In", "In", "In", "In", "In", "As", "As", "As", "As", "Cu", "Cu", "As", "As", "Cu", "Cu", "Cu", "Cu", "Cu", "Cu", "Cu", "Cu", "Cu", "Cu", "Cu", "Cu", "Cu", "Cu", "Cu", "Cu", "Cu", "Cu", "Cu", "Cu", "Cu", "Cu", "Cu", "Cu", "Cu", "Cu", "Cu", "Cu", "Cu", "Cu", "Cu", "Cu", "Cu", "Cu", "Cu", "Cu", "Cu", "Cu", "Cu", "Cu", "Cu", "Cu", "Cu", "Cu", "Cu", "Cu", "Cu", "Cu", "Cu", "Cu", "Cu", "Cu", "Cu", "Cu", "Cu", "Cu", "Cu", "Cu", "Cu", "Cu", "Cu", "Cu", "Cu", "Cu", "Cu", "Cu", "Cu", "Cu", "Cu", "Cu", "Cu", "Cu", "Cu", "Cu", "Cu", "Cu", "Cu", "Cu", "Cu", "Cu", "Cu", "Cu", "Cu", "Cu", "Cu", "Cu", "Cu", "Cu", "Cu", "Cu", "Cu", "Cu", "Cu", "Cu", "Cu", "Cu", "Cu", "Cu", "Cu", "Cu"], "cartesian_positions_angstrom": [[-2.577, 11.354, -14.051], [-2.15, 4.482, -14.066], [1.508, 10.499, -14.066], [-3.261, 8.72, -14.044], [-1.928, 13.98, -14.04], [2.595, 6.178, -14.038], [3.263, 8.799, -14.04], [-3.693, 15.675, -14.016], [-5.629, 7.88, -14.014], [-0.843, 9.618, -14.022], [-4.3, 13.09, -14.002], [0.857, 7.876, -14.011], [-0.193, 12.241, -14.008], [-1.503, 7.017, -13.99], [-6.671, 12.18, -13.97], [-0.414, 2.737, -14.003], [-7.308, 9.676, -13.952], [0.239, 5.312, -13.953], [-3.886, 6.194, -13.943], [-4.932, 10.489, -13.923], [-2.412, 9.895, -12.095], [-1.944, 3.037, -12.092], [1.704, 9.084, -12.068], [-1.707, 12.525, -12.063], [-5.783, 13.451, -12.022], [-7.175, 8.126, -12.011], [3.439, 7.338, -11.999], [-3.442, 14.266, -11.972], [-0.654, 8.164, -11.955], [-0.232, 1.294, -11.946], [-0.017, 10.788, -11.968], [-4.785, 8.998, -11.942], [-4.07, 11.675, -11.93], [-3.654, 4.775, -11.936], [-1.29, 5.594, -11.922], [0.464, 3.891, -11.926], [-3.014, 7.324, -11.904], [-5.411, 6.465, -11.876], [1.098, 6.474, -11.883], [-6.458, 10.787, -11.725], [-2.102, 11.132, -10.057], [2.141, 10.434, -10.044], [-6.417, 9.05, -10.008], [-6.526, 12.53, -10.011], [-2.158, 8.728, -9.964], [-2.148, 4.203, -9.959], [2.172, 8.061, -9.937], [-2.179, 13.504, -9.921], [-8.596, 8.636, -8.446], [-4.365, 12.945, -8.431], [-0.012, 12.978, -8.408], [0.02, 8.605, -8.406], [-4.325, 8.642, -8.389], [0.014, 4.299, -8.388], [-0.011, 2.133, -6.878], [-0.003, 6.455, -6.881], [0.001, 10.792, -6.909], [-4.313, 6.487, -6.88], [-4.306, 10.806, -6.876], [-4.319, 15.112, -6.903], [-6.478, 6.478, -5.344], [-6.478, 10.797, -5.344], [2.16, 6.478, -5.344], [-2.16, 2.16, -5.344], [-2.16, 6.478, -5.344], [-2.16, 10.797, -5.344], [-6.478, 8.638, -3.818], [-6.478, 12.957, -3.818], [2.16, 8.638, -3.818], [-2.16, 4.319, -3.818], [-2.16, 8.638, -3.818], [-2.16, 12.957, -3.818], [0.0, 12.957, -2.29], [-4.319, 8.638, -2.29], [-4.319, 12.957, -2.29], [-4.319, 17.276, -2.29], [0.0, 4.319, -2.29], [0.0, 8.638, -2.29], [-4.319, 6.478, -0.764], [-4.319, 10.797, -0.764], [-4.319, 15.116, -0.764], [0.0, 2.16, -0.764], [0.0, 6.478, -0.764], [0.0, 10.797, -0.764], [-2.16, 2.16, 0.764], [-2.16, 6.478, 0.764], [-2.16, 10.797, 0.764], [-2.16, 15.116, 0.764], [-6.478, 10.797, 0.764], [2.16, 6.478, 0.764], [-2.16, 4.319, 2.29], [-2.16, 8.638, 2.29], [-2.16, 12.957, 2.29], [-6.478, 8.638, 2.29], [-6.478, 12.957, 2.29], [2.16, 8.638, 2.29], [-4.319, 17.276, 3.818], [0.0, 4.319, 3.818], [0.0, 8.638, 3.818], [0.0, 12.957, 3.818], [-4.319, 8.638, 3.818], [-4.319, 12.957, 3.818], [0.0, 2.16, 5.344], [0.0, 6.478, 5.344], [0.0, 10.797, 5.344], [-4.319, 6.478, 5.344], [-4.319, 10.797, 5.344], [-4.319, 15.116, 5.344], [-2.153, 15.104, 6.86], [-6.483, 10.791, 6.845], [2.162, 6.495, 6.845], [2.152, 10.822, 6.861], [-2.163, 6.472, 6.867], [-2.155, 10.814, 6.867], [-6.48, 12.961, 8.355], [-6.466, 8.633, 8.388], [2.134, 8.653, 8.385], [-2.166, 8.642, 8.398], [-2.157, 12.966, 8.438], [-2.155, 4.323, 8.444], [4.31, 8.645, 9.869], [-4.36, 12.973, 9.91], [-4.313, 8.771, 9.917], [-0.022, 8.523, 9.916], [0.044, 4.312, 9.924], [-4.318, 4.338, 9.977], [-4.828, 15.15, 11.419], [0.509, 2.126, 11.436], [0.11, 10.708, 11.456], [-4.426, 6.596, 11.473], [-1.854, 2.164, 11.507], [-2.463, 15.105, 11.524], [-4.213, 10.889, 11.564], [-0.1, 6.406, 11.572], [2.413, 5.684, 13.331], [-6.786, 11.671, 13.357], [-1.646, 6.502, 13.407], [-2.709, 10.868, 13.418], [-4.457, 12.591, 13.438], [-1.0, 9.152, 13.435], [-3.352, 8.216, 13.45], [-7.46, 9.067, 13.469], [3.112, 8.254, 13.466], [0.104, 4.76, 13.471], [-2.274, 3.876, 13.504], [-2.071, 13.448, 13.524], [-5.116, 9.916, 13.529], [0.764, 7.452, 13.518], [-5.705, 7.359, 13.546], [1.365, 9.971, 13.54], [-0.37, 11.723, 13.562], [-3.808, 15.156, 13.573], [-3.971, 5.599, 13.587], [-0.542, 2.168, 13.583], [-5.989, 12.872, 15.412], [-2.524, 9.416, 15.468], [-1.441, 5.088, 15.493], [-0.798, 7.699, 15.494], [-6.623, 10.268, 15.51], [-1.866, 11.974, 15.535], [3.304, 6.785, 15.526], [1.607, 8.534, 15.534], [0.941, 5.957, 15.518], [-7.234, 7.661, 15.541], [-3.136, 6.831, 15.542], [-4.246, 11.155, 15.537], [-3.59, 13.696, 15.547], [-4.881, 8.545, 15.548], [0.311, 3.38, 15.528], [-0.342, 0.716, 15.547], [-3.79, 4.19, 15.568], [-2.051, 2.468, 15.572], [-0.138, 10.24, 15.568], [-5.518, 5.918, 15.589], [-1.649, 10.537, 17.578], [-2.295, 7.996, 17.578], [-2.946, 5.389, 17.58], [0.74, 11.402, 17.592], [-3.36, 12.277, 17.604], [-4.027, 9.711, 17.575], [-4.666, 7.123, 17.589], [-0.988, 13.132, 17.611], [-5.107, 13.983, 17.558], [-5.76, 11.445, 17.546], [-6.404, 8.847, 17.584], [-2.72, 14.861, 17.592], [1.816, 7.09, 17.58], [1.158, 4.528, 17.564], [0.503, 1.932, 17.554], [-4.447, 16.581, 17.58], [0.09, 8.813, 17.593], [-0.579, 6.255, 17.543], [-1.214, 3.673, 17.576], [2.466, 9.674, 17.6], [-3.155, 10.837, 19.646], [-3.808, 8.278, 19.643], [-4.451, 5.699, 19.643], [-0.785, 11.704, 19.631], [-4.878, 12.567, 19.637], [-5.537, 10.01, 19.624], [-6.188, 7.415, 19.627], [-2.498, 13.451, 19.65], [2.029, 5.655, 19.627], [1.367, 3.09, 19.61], [-7.918, 9.147, 19.613], [-4.24, 15.158, 19.621], [0.301, 7.382, 19.631], [-0.357, 4.828, 19.615], [-1.004, 2.239, 19.62], [2.676, 8.25, 19.63], [-1.42, 9.122, 19.643], [-2.085, 6.549, 19.624], [-2.741, 3.953, 19.618], [0.955, 9.988, 19.643], [-4.669, 11.13, 21.706], [-5.322, 8.572, 21.686], [-5.956, 6.004, 21.696], [-2.298, 12.012, 21.674], [-6.393, 12.858, 21.681], [-7.045, 10.308, 21.676], [-7.699, 7.721, 21.655], [-4.018, 13.749, 21.682], [0.513, 5.951, 21.689], [-0.142, 3.407, 21.669], [-0.794, 0.806, 21.654], [2.884, 6.817, 21.666], [-1.211, 7.684, 21.677], [-1.886, 5.096, 21.663], [-2.505, 2.543, 21.687], [1.17, 8.558, 21.676], [-2.931, 9.408, 21.713], [-3.581, 6.856, 21.72], [-4.26, 4.255, 21.665], [-0.563, 10.294, 21.682]]}, "structure_relaxed_in_r2scan": {"lattice_angstrom": [[4.319, 8.638, 0.0], [-8.638, 8.638, 0.0], [2.199, -2.524, 37.741]], "species": ["Cu", "Cu", "Cu", "Cu", "Cu", "Cu", "Cu", "Cu", "Cu", "Cu", "Cu", "Cu", "Cu", "Cu", "Cu", "Cu", "Cu", "Cu", "Cu", "Cu", "Cu", "Cu", "Cu", "Cu", "Cu", "Cu", "Cu", "Cu", "Cu", "Cu", "Cu", "Cu", "Cu", "Cu", "Cu", "Cu", "Cu", "Cu", "Cu", "Cu", "Cu", "Cu", "As", "As", "As", "As", "As", "As", "In", "In", "In", "In", "In", "In", "As", "As", "As", "As", "As", "As", "In", "In", "In", "In", "In", "In", "As", "As", "As", "As", "As", "As", "In", "In", "In", "In", "In", "In", "As", "As", "As", "As", "As", "As", "In", "In", "In", "In", "In", "In", "As", "As", "As", "As", "As", "As", "In", "In", "In", "In", "In", "In", "As", "As", "As", "As", "As", "As", "In", "In", "In", "In", "In", "In", "As", "As", "As", "As", "As", "As", "In", "In", "In", "In", "In", "In", "As", "As", "As", "As", "Cu", "Cu", "As", "As", "Cu", "Cu", "Cu", "Cu", "Cu", "Cu", "Cu", "Cu", "Cu", "Cu", "Cu", "Cu", "Cu", "Cu", "Cu", "Cu", "Cu", "Cu", "Cu", "Cu", "Cu", "Cu", "Cu", "Cu", "Cu", "Cu", "Cu", "Cu", "Cu", "Cu", "Cu", "Cu", "Cu", "Cu", "Cu", "Cu", "Cu", "Cu", "Cu", "Cu", "Cu", "Cu", "Cu", "Cu", "Cu", "Cu", "Cu", "Cu", "Cu", "Cu", "Cu", "Cu", "Cu", "Cu", "Cu", "Cu", "Cu", "Cu", "Cu", "Cu", "Cu", "Cu", "Cu", "Cu", "Cu", "Cu", "Cu", "Cu", "Cu", "Cu", "Cu", "Cu", "Cu", "Cu", "Cu", "Cu", "Cu", "Cu", "Cu", "Cu", "Cu", "Cu", "Cu", "Cu", "Cu", "Cu", "Cu", "Cu", "Cu", "Cu", "Cu", "Cu", "Cu", "Cu", "Cu", "Cu", "Cu", "Cu", "Cu", "Cu"], "cartesian_positions_angstrom": [[-2.572, 11.352, -14.059], [-2.148, 4.492, -14.056], [1.507, 10.514, -14.072], [-3.263, 8.721, -14.042], [-1.925, 13.995, -14.039], [2.595, 6.179, -14.042], [3.262, 8.803, -14.038], [-3.698, 15.672, -14.023], [-5.634, 7.884, -14.018], [-0.84, 9.624, -14.025], [-4.297, 13.093, -14.006], [0.858, 7.871, -14.01], [-0.195, 12.251, -14.012], [-1.5, 7.022, -13.987], [-6.67, 12.176, -13.978], [-0.417, 2.744, -14.01], [-7.311, 9.684, -13.956], [0.241, 5.322, -13.949], [-3.884, 6.208, -13.936], [-4.931, 10.493, -13.926], [-2.411, 9.891, -12.098], [-1.946, 3.032, -12.094], [1.702, 9.076, -12.079], [-1.709, 12.53, -12.076], [-5.787, 13.433, -12.044], [-7.187, 8.131, -12.031], [3.435, 7.328, -11.999], [-3.448, 14.27, -11.97], [-0.647, 8.167, -11.958], [-0.231, 1.304, -11.96], [-0.013, 10.788, -11.976], [-4.779, 9.001, -11.956], [-4.063, 11.666, -11.941], [-3.658, 4.77, -11.939], [-1.288, 5.593, -11.909], [0.462, 3.877, -11.941], [-3.015, 7.316, -11.883], [-5.412, 6.471, -11.864], [1.095, 6.459, -11.856], [-6.456, 10.782, -11.693], [-2.104, 11.132, -10.064], [2.137, 10.436, -10.048], [-6.401, 8.978, -10.016], [-6.548, 12.6, -10.012], [-2.156, 8.73, -9.966], [-2.153, 4.204, -9.962], [2.17, 8.07, -9.942], [-2.179, 13.499, -9.927], [-8.592, 8.634, -8.463], [-4.371, 12.949, -8.452], [-0.008, 12.976, -8.42], [0.016, 8.609, -8.416], [-4.318, 8.629, -8.394], [0.01, 4.314, -8.395], [-0.006, 2.139, -6.876], [-0.004, 6.467, -6.861], [0.0, 10.794, -6.889], [-4.314, 6.478, -6.86], [-4.313, 10.805, -6.874], [-4.32, 15.114, -6.889], [-6.478, 6.478, -5.344], [-6.478, 10.797, -5.344], [2.16, 6.478, -5.344], [-2.16, 2.16, -5.344], [-2.16, 6.478, -5.344], [-2.16, 10.797, -5.344], [-6.478, 8.638, -3.818], [-6.478, 12.957, -3.818], [2.16, 8.638, -3.818], [-2.16, 4.319, -3.818], [-2.16, 8.638, -3.818], [-2.16, 12.957, -3.818], [0.0, 12.957, -2.29], [-4.319, 8.638, -2.29], [-4.319, 12.957, -2.29], [-4.319, 17.276, -2.29], [0.0, 4.319, -2.29], [0.0, 8.638, -2.29], [-4.319, 6.478, -0.764], [-4.319, 10.797, -0.764], [-4.319, 15.116, -0.764], [0.0, 2.16, -0.764], [0.0, 6.478, -0.764], [0.0, 10.797, -0.764], [-2.16, 2.16, 0.764], [-2.16, 6.478, 0.764], [-2.16, 10.797, 0.764], [-2.16, 15.116, 0.764], [-6.478, 10.797, 0.764], [2.16, 6.478, 0.764], [-2.16, 4.319, 2.29], [-2.16, 8.638, 2.29], [-2.16, 12.957, 2.29], [-6.478, 8.638, 2.29], [-6.478, 12.957, 2.29], [2.16, 8.638, 2.29], [-4.319, 17.276, 3.818], [0.0, 4.319, 3.818], [0.0, 8.638, 3.818], [0.0, 12.957, 3.818], [-4.319, 8.638, 3.818], [-4.319, 12.957, 3.818], [0.0, 2.16, 5.344], [0.0, 6.478, 5.344], [0.0, 10.797, 5.344], [-4.319, 6.478, 5.344], [-4.319, 10.797, 5.344], [-4.319, 15.116, 5.344], [-2.154, 15.11, 6.876], [-6.484, 10.789, 6.86], [2.165, 6.493, 6.857], [2.153, 10.816, 6.876], [-2.164, 6.474, 6.873], [-2.154, 10.812, 6.874], [-6.483, 12.962, 8.356], [-6.464, 8.638, 8.394], [2.137, 8.645, 8.386], [-2.162, 8.642, 8.39], [-2.161, 12.961, 8.425], [-2.162, 4.329, 8.426], [4.31, 8.653, 9.902], [-4.355, 12.964, 9.927], [-4.3, 8.768, 9.944], [-0.022, 8.525, 9.942], [0.028, 4.317, 9.933], [-4.322, 4.334, 9.988], [-4.811, 15.144, 11.432], [0.519, 2.147, 11.44], [0.147, 10.715, 11.447], [-4.428, 6.586, 11.463], [-1.832, 2.201, 11.506], [-2.456, 15.074, 11.529], [-4.191, 10.888, 11.575], [-0.099, 6.404, 11.585], [2.417, 5.688, 13.338], [-6.782, 11.684, 13.358], [-1.658, 6.502, 13.406], [-2.695, 10.879, 13.424], [-4.443, 12.604, 13.441], [-0.998, 9.15, 13.438], [-3.349, 8.234, 13.451], [-7.454, 9.071, 13.489], [3.123, 8.261, 13.475], [0.102, 4.765, 13.478], [-2.261, 3.884, 13.514], [-2.067, 13.446, 13.534], [-5.11, 9.935, 13.542], [0.772, 7.461, 13.516], [-5.71, 7.368, 13.548], [1.385, 9.977, 13.541], [-0.351, 11.725, 13.55], [-3.798, 15.159, 13.594], [-3.974, 5.611, 13.583], [-0.527, 2.177, 13.601], [-5.978, 12.876, 15.415], [-2.516, 9.421, 15.472], [-1.433, 5.098, 15.499], [-0.789, 7.701, 15.491], [-6.616, 10.277, 15.521], [-1.853, 11.978, 15.535], [3.313, 6.789, 15.535], [1.613, 8.538, 15.532], [0.953, 5.96, 15.52], [-7.226, 7.667, 15.558], [-3.13, 6.839, 15.544], [-4.234, 11.165, 15.547], [-3.583, 13.694, 15.56], [-4.879, 8.551, 15.548], [0.32, 3.393, 15.536], [-0.335, 0.721, 15.559], [-3.786, 4.197, 15.561], [-2.044, 2.473, 15.582], [-0.131, 10.244, 15.561], [-5.514, 5.922, 15.592], [-1.651, 10.536, 17.577], [-2.293, 8.001, 17.584], [-2.949, 5.389, 17.578], [0.741, 11.403, 17.585], [-3.352, 12.28, 17.612], [-4.031, 9.712, 17.571], [-4.671, 7.126, 17.586], [-0.99, 13.132, 17.618], [-5.111, 13.979, 17.568], [-5.763, 11.45, 17.557], [-6.409, 8.85, 17.602], [-2.722, 14.859, 17.598], [1.818, 7.094, 17.582], [1.16, 4.533, 17.575], [0.5, 1.937, 17.558], [-4.446, 16.582, 17.588], [0.091, 8.815, 17.587], [-0.579, 6.256, 17.545], [-1.218, 3.679, 17.587], [2.464, 9.668, 17.613], [-3.166, 10.827, 19.646], [-3.818, 8.274, 19.643], [-4.454, 5.7, 19.644], [-0.791, 11.693, 19.628], [-4.88, 12.562, 19.643], [-5.542, 10.008, 19.627], [-6.197, 7.404, 19.628], [-2.501, 13.449, 19.655], [2.024, 5.652, 19.63], [1.354, 3.082, 19.618], [-7.928, 9.147, 19.622], [-4.247, 15.149, 19.626], [0.292, 7.374, 19.629], [-0.362, 4.827, 19.622], [-1.011, 2.237, 19.621], [2.672, 8.24, 19.635], [-1.417, 9.123, 19.64], [-2.093, 6.544, 19.621], [-2.756, 3.947, 19.619], [0.95, 9.985, 19.645], [-4.685, 11.106, 21.714], [-5.344, 8.554, 21.682], [-5.972, 5.992, 21.702], [-2.312, 11.994, 21.661], [-6.404, 12.843, 21.674], [-7.059, 10.296, 21.684], [-7.711, 7.708, 21.653], [-4.029, 13.733, 21.687], [0.503, 5.938, 21.695], [-0.157, 3.393, 21.681], [-0.811, 0.795, 21.659], [2.871, 6.802, 21.672], [-1.226, 7.67, 21.67], [-1.903, 5.082, 21.661], [-2.518, 2.536, 21.689], [1.163, 8.547, 21.668], [-2.939, 9.393, 21.706], [-3.592, 6.847, 21.723], [-4.279, 4.241, 21.664], [-0.574, 10.279, 21.692]]}}], "notes_on_the_results": {"notes": ["in cells 1, 3 and 4 the two interfaces together are rich in the semiconductor's anions, as the search could choose among a face's endings and add atoms; a real contact with fewer to draw on could have another barrier", "at electron barriers under 0.11 eV the Fermi level is inside r²SCAN's own conduction band, whose electrons may hold the barrier up", "the search could add or remove atoms at the chemical potentials given, as if from a reservoir, and the interface energy includes what that gained; had the two crystals been their only source, with pure elements left over, the same cells would give 1.16 J/m², or less if those elements reacted in turn"]}, "run_times": ["structure search with the learned potential PET-MAD, 8 runs (150 to 256 atoms): 628 to 1,125 s each on 16 vCPUs (AMD EPYC, Intel Xeon).", "r²SCAN relaxation in our DFT code (154 atoms): 275 s on 16 vCPUs (AMD EPYC).", "r²SCAN single point in our DFT code (154 atoms): 593 s on 60 vCPUs (AMD EPYC).", "r²SCAN relaxation in our DFT code, 3 runs (223 to 250 atoms): 242 to 712 s each on 60 vCPUs (AMD EPYC, Intel Xeon).", "r²SCAN single point in our DFT code, 3 runs (223 to 250 atoms): 323 to 648 s each on 60 vCPUs (AMD EPYC, Intel Xeon)."]}